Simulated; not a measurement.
{"formula": "RbAg2NbBr8", "space_group": "P-1", "property": "electric field gradients and quadrupole couplings", "method": {"name": "r²SCAN+rVV10", "program": "dft", "known_error": "In our tests on 74 crystals, 83 quadrupole couplings of various elements lay typically 10% from the measured ones, and within 25% four times in five, though small ones can be far off."}, "notes": ["The gradients are for atoms at rest. Vzz is the tensor's principal value of largest size. A coupling is the size of eQVzz/h, for the isotope's tabulated quadrupole moment Q (Stone, IAEA, INDC(NDS)-0833, 2021). A site's number counts its element's sites in the structure's order.", "The remaining notes are on the crystal's structure and ground state.", "r²SCAN+rVV10 puts Cu's and Ag's filled d levels too high, so such a compound's gap is typically 1 to 2 eV too narrow, and can close."], "caution": "Some of these results are doubtful; see the notes after them.", "structure": {"cell": {"a": 6.522, "b": 7.063, "c": 8.836, "alpha": 70.86, "beta": 81.33, "gamma": 82.2}, "sites": [["Rb", "1a", 0, 0, 0], ["Ag", "2i", 0.4746, 0.4988, 0.8113], ["Nb", "1g", 0, 0.5, 0.5], ["Br", "2i", 0.0451, 0.513, 0.7806], ["Br", "2i", 0.1568, 0.8292, 0.3773], ["Br", "2i", 0.3539, 0.3048, 0.4865], ["Br", "2i", 0.5018, 0.8046, 0.9228]], "relaxed_in": "r²SCAN+rVV10", "starting_structure": "a calculated one from the Alexandria database"}, "values": {"sites": {"Rb": {"Vzz_1e21_V_per_m2": -3.19, "asymmetry": 0.39, "isotope": "87Rb", "quadrupole_coupling_size_MHz": 10.3, "highest_NQR_line_MHz": 5.28}, "Ag": {"Vzz_1e21_V_per_m2": -6.51, "asymmetry": 0.96}, "Nb": {"Vzz_1e21_V_per_m2": 3.63, "asymmetry": 0.41, "isotope": "93Nb", "quadrupole_coupling_size_MHz": 28.1, "highest_NQR_line_MHz": 4.61}, "Br1": {"Vzz_1e21_V_per_m2": 18.1, "asymmetry": 0.63, "Vzz_axis": "towards a neighbouring Nb", "isotope": "79Br", "quadrupole_coupling_size_MHz": 135, "highest_NQR_line_MHz": 71.9}, "Br2": {"Vzz_1e21_V_per_m2": 14.6, "asymmetry": 0.23, "Vzz_axis": "towards a neighbouring Nb", "isotope": "79Br", "quadrupole_coupling_size_MHz": 109, "highest_NQR_line_MHz": 55.1}, "Br3": {"Vzz_1e21_V_per_m2": -15.9, "asymmetry": 0.74, "Vzz_axis": "at 88° to its shortest bond (to Nb)", "isotope": "79Br", "quadrupole_coupling_size_MHz": 119, "highest_NQR_line_MHz": 64.8}, "Br4": {"Vzz_1e21_V_per_m2": -14.0, "asymmetry": 0.39, "Vzz_axis": "at 88° to its shortest bond (to Ag)", "isotope": "79Br", "quadrupole_coupling_size_MHz": 105, "highest_NQR_line_MHz": 53.6}}}, "ground_state": {"method": "r²SCAN+rVV10", "program": "dft", "energy_above_hull_meV_per_atom": 75, "magnetic_order": "none"}, "notes_on_the_results": {"notes": ["By Löwdin's projections, Br1's p orbital along the axis of Vzz holds 1.68 electrons, and the two across it 1.84 each on average; Br2's p orbital along the axis of Vzz holds 1.67 electrons, and the two across it 1.81 each on average; Br3's p orbital along the axis of Vzz holds 1.84 electrons, and the two across it 1.72 each on average. These counts move charge from anions to cations, so they compare only between sites with like neighbours, and to about 0.03 electron. In our tests an imbalance of under 0.2 electron followed the gradient poorly.", "Where the asymmetry is near 1, Vzz's sign and axis say little."]}, "run_times": {"this_property": ["r²SCAN+rVV10 single point with electric field gradients (12 atoms, 120 k-points): 27 s on 16 vCPUs (Intel Xeon).", "r²SCAN+rVV10 single point (12 atoms, 120 k-points): 31 s on 16 vCPUs (Intel Xeon).", "Together these used 15 vCPU-minutes."]}}